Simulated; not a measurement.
{"formula": "Pd2ZnIn", "space_group": "P4/mmm", "property": "orbital make-up of the electronic states", "method": {"name": "r²SCAN, with Löwdin's projections of the states", "program": "our DFT code", "known_error": "In our tests on 61 crystals, our DFT code and VASP agreed within 0.05 eV on a centre and 1 point on a share nine times in ten, but another choice of orbitals often changes a share by 10 to 60% of itself, and typically moves a centre by 0.1 eV, or by 0.3 for an early metal's d and 0.7 for a metal's p."}, "notes": ["Our DFT code projects the states on free atoms' orbitals, made orthogonal by Löwdin's method, and our own script averages over energy, so counts and shares are approximate.", "A shell's centre is the mean energy of the middle 80% of its filled states, over all its element's atoms, and its marks are the means around their 10% and 90% points. Its count includes its share of the bonds, so a formally empty shell has one too.", "In our tests against measurement (in arXiv:1505.05245 and arXiv:2007.11150), r²SCAN put the d states of Zn and Cd 1.6 to 3.2 eV too high.", "Energies are from the Fermi level, and states are counted down to −12 eV, or −17 for Zn 3d, In 5s and In 5p. A shell may have gaps between its marks, so its centre is a mean and needn't be a level. Weight in a distant band can pull a mark far out, and the centre too.", "Densities of states are of both spins, and are converged to about 5%, except beside narrow peaks and in dips. Those at the Fermi level are averaged over about 0.1 eV, so beside a steep edge they take in its tail.", "The rest of the states lies in shells that aren't named, such as most elements' outer s, or in no orbital, as between the atoms. Most metals' empty p shells aren't projected on, so their neighbours' counts and shares take in part of that weight.", "These states are calculated without spin–orbit coupling, which would split In 5p."], "structure": {"cell": {"a": 3.065, "c": 6.676}, "sites": [["Pd", "2g", 0, 0, 0.2274], ["Zn", "1c", 0.5, 0.5, 0], ["In", "1d", 0.5, 0.5, 0.5]], "relaxed_in": "r²SCAN", "starting_structure": "a calculated one from the Alexandria database"}, "values": {"filled_shells": {"Pd 4d": {"electrons_per_atom": 9.5, "centre_eV": -3.28, "lower_mark_eV": -5.1, "upper_mark_eV": -2.0}, "Zn 3d": {"electrons_per_atom": 10.0, "centre_eV": -7.45, "lower_mark_eV": -7.7, "upper_mark_eV": -6.7}, "In 5s": {"electrons_per_atom": 1.0, "centre_eV": -6.76, "lower_mark_eV": -9.4, "upper_mark_eV": -2.3}, "In 5p": {"electrons_per_atom": 2.3, "centre_eV": -3.92, "lower_mark_eV": -7.8, "upper_mark_eV": -0.6}}, "states_at_the_fermi_level_per_eV_per_atom": 0.38, "mean_states_per_eV_per_atom_in_ranges_from_the_fermi_level": {"−1.5 to 0 eV": 0.32, "−0.3 to 0 eV": 0.42, "0 to 0.3 eV": 0.35, "0 to 1.5 eV": 0.29}, "shares_at_the_fermi_level_percent": {"Pd 4d": 35, "In 5p": 25, "In 5s": 6, "Zn 3d": 1, "the rest": 34}, "states_at_the_fermi_level_per_eV_per_atom_of_its_element": {"Pd 4d": 0.27, "Zn 3d": 0.008, "In 5s": 0.086, "In 5p": 0.38}}, "ground_state": {"method": "r²SCAN", "program": "our DFT code", "energy_above_hull_meV_per_atom": 30, "magnetic_order": "none"}, "notes_on_the_results": {"notes": ["Within 1.5 eV of the Fermi level the density of states, per eV and atom and averaged over about 0.1 eV, is highest (0.43) at −0.25 eV. Within 1.5 eV of the Fermi level it is lowest (0.24) at +1.30 eV."]}, "run_times": {"this_property": ["Our DFT code, r²SCAN single point with density of states (4 atoms, 864 k-points, 4,410-point k-mesh for the density of states): 23 s on 4 vCPUs (AMD EPYC)."]}}